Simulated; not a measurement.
{"formula": "Cs2SnBr2F4", "space_group": "I4/mmm", "property": "relaxed structure and formation energy", "method": {"name": "r²SCAN+rVV10", "program": "dft"}, "notes": ["A learned potential took the relaxation's first steps, and DFT finished it. No distortion of lower symmetry was looked for, except any that an order of spins or orbitals brings, so the crystal may be unstable against one.", "The values with spin–orbit coupling rest on a further run, with no atom moved. All the others leave it out.", "The hull is built from a list of measured and predicted phases of these elements, in the same method. Most of those were relaxed by a learned potential and then loosely by DFT, which in a few left the potential's cell as it was.", "The formation energy is relative to bcc Cs, grey Sn, solid Br₂ and F₂ molecules.", "Our list of phases has no other structure of this formula, so none was compared.", "The gap of a halide in r²SCAN+rVV10 is typically 25 to 35% too narrow, by our tests.", "With spin–orbit coupling a gap in r²SCAN+rVV10 is usually too narrow, so it needn't be nearer the real one than the gap without."], "values": {"formation_energy_eV_per_atom": -2.489, "energy_above_hull_meV_per_atom": 45, "cohesive_energy_eV_per_atom": 3.77, "band_gap_eV": 4.03, "gap_is_direct": true, "least_direct_gap_eV": 4.03, "density_g_per_cm3": 4.65, "volume_Å3_per_atom": 24.61, "magnetic_order": "none", "formation_energy_with_spin_orbit_eV_per_atom": -2.485, "band_gap_with_spin_orbit_eV": 3.92, "least_direct_gap_with_spin_orbit_eV": 3.92, "dimensions_of_bonding": 3, "is_polar": false, "nearest_neighbours_Å": {"Sn–F": 1.99, "Sn–Br": 2.56, "Cs–F": 3.37}, "neighbours": {"Cs": "8 F at 3.37 Å and 4 Br at 3.61 Å", "Sn": "4 F at 1.99 Å and 2 Br at 2.56 Å [SnF₄Br₂ octahedron]", "Br": "1 Sn at 2.56 Å and 4 Cs at 3.61 Å", "F": "1 Sn at 1.99 Å and 4 Cs at 3.37 Å"}, "lowest_mixture_of_other_formulas": [{"formula": "Cs2SnF6", "space_group": "P-3m1", "share_of_atoms": 0.667, "formation_energy_eV_per_atom": -3.072, "structure_is_from": "the Materials Project"}, {"formula": "Cs2SnBr6", "space_group": "Fm-3m", "share_of_atoms": 0.333, "formation_energy_eV_per_atom": -1.459, "structure_is_from": "the Materials Project"}], "energy_above_that_mixture_meV_per_atom": 45}, "structure": {"cell": {"a": 7.182, "c": 8.587}, "sites": [["Cs", "4d", 0, 0.5, 0.25], ["Sn", "2a", 0, 0, 0], ["Br", "4e", 0, 0, 0.2986], ["F", "8h", 0.1959, 0.1959, 0]], "relaxed_in": "r²SCAN+rVV10", "before_relaxation": {"source": "a calculated one from the Alexandria database", "space_group": "I4/mmm", "cell": {"a": 7.424, "c": 9.024}, "sites": [["Cs", "4d", 0, 0.5, 0.25], ["Sn", "2a", 0, 0, 0], ["Br", "4e", 0, 0, 0.288], ["F", "8h", 0.1928, 0.1928, 0]]}}, "notes_on_the_results": {"notes": ["No moments survive from a start with parallel spins.", "The band gap is direct, at Γ."], "on_the_method": {"known_error": "On compounds with a large volume per atom in our tests, it missed measured formation enthalpies by 0.06 eV per atom and volumes by 1.7% on average. Its competing phases and elements may have used any of our builds. Put on one zero, their energies agreed within 0.13 meV per atom in nine of ten, but about one magnetic run in fifty ended in another state."}}, "run_times": {"relaxation_and_ground_state": ["The learned potential PET-MAD, first guess at the structure, which DFT may not use (9 atoms): 14 s on 4 vCPUs (AMD EPYC).", "r²SCAN+rVV10 single point, 3 runs (9 atoms): from 6 s (3×3×3 k-mesh) to 17 s (75 k-points, spin-polarised) on 4 vCPUs (Intel Xeon), summing to 33 s.", "r²SCAN+rVV10 relaxation (9 atoms, 75 k-points, 6 steps): 24 s on 4 vCPUs (Intel Xeon).", "r²SCAN+rVV10 single point with band energies, 2 runs (9 atoms, 75 k-points): 6 s (bands at 3 k-points) and 16 s (bands at 36 k-points) on 4 vCPUs (Intel Xeon).", "r²SCAN+rVV10+SOC single point with band energies (9 atoms, 3×3×3 k-mesh, bands at 7 k-points): 15 s on 4 vCPUs (Intel Xeon).", "r²SCAN+rVV10+SOC single point with band energies (9 atoms, 3×3×3 k-mesh, with a search for the band edges over many further k-points): 7 s on 16 vCPUs (Intel Xeon).", "Together these used 9.1 vCPU-minutes."]}}